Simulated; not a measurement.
{"formula": "SrNi5Sb3", "space_group": "Cmcm", "property": "plasma frequency and Fermi velocity", "method": {"name": "r²SCAN", "program": "The DFT code and BoltzTraP2 26.3.1", "known_error": "In our tests on 28 metals, its plasma frequencies missed the measured ones by 13% in the median and were mostly too high, most of all in the magnets Fe and FeSn, at 1.7 and 2.6 times the measured."}, "notes": ["BoltzTraP2 interpolated the bands from 339 irreducible k-points. The sums over the Fermi surface are at 300 K, without spin–orbit coupling. The plasma frequency is Drude's, unscreened. All electrons are taken to have one mean free path λ, which isn't calculated. Correlations that make electrons heavier are left out."], "values": {"plasma_frequency_eV": 2.77, "rms_fermi_velocity_1e5_m_per_s": 3.2, "resistivity_times_mean_free_path_1e-16_ohm_m2": 21.6, "lowest_plasma_frequency_eV": 2.22, "highest_plasma_frequency_eV": 3.16, "resistivity_times_mean_free_path_along_best_axis_1e-16_ohm_m2": 17.1, "resistivity_times_mean_free_path_along_worst_axis_1e-16_ohm_m2": 32.8}, "structure": {"cell": {"a": 4.012, "b": 12.81, "c": 12.439}, "sites": [["Sr", "4c", 0, 0.1787, 0.25], ["Ni", "4a", 0, 0, 0], ["Ni", "8f", 0, 0.1832, 0.57], ["Ni", "8f", 0, 0.4589, 0.1441], ["Sb", "4c", 0, 0.9012, 0.25], ["Sb", "8f", 0, 0.3734, 0.54]], "relaxed_in": "r²SCAN", "starting_structure": "a calculated one from the Open Quantum Materials Database"}, "ground_state": {"method": "r²SCAN", "program": "dft", "energy_above_hull_meV_per_atom": 7, "magnetic_order": "none"}, "notes_on_the_results": {"notes": ["The plasma frequency is 3.16 eV along a, 2.85 along c and 2.22 along b, with a root mean square of 2.77. On their own k-mesh, these sums have 0.51 states per eV and atom at the Fermi level.", "The resistivity times λ is 17.1 × 10⁻¹⁶ Ω m² along a, 20.1 along c and 32.8 along b, with a harmonic mean of 21.6."]}, "run_times": {"this_property": ["r²SCAN single point with band energies, 5 runs (18 atoms, 180 k-points): from 31 s (bands at 54 k-points) to 98 s (bands at 320 k-points) on 16 vCPUs (Intel Xeon), summing to 5.4 min.", "BoltzTraP2, band interpolation and Boltzmann transport, 3 runs (18 atoms, 10 bands): from 4 s (339 irreducible k-points) to 6 s (134 irreducible k-points) on 4 vCPUs (AMD EPYC), summing to 15 s.", "Together these used 88 vCPU-minutes."]}}